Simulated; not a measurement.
{"formula": "Li2PdP2O7", "space_group": "Imma", "property": "infrared spectrum", "method": {"name": "r²SCAN, from the harmonic vibrations at Γ and the Born charges", "program": "dft", "known_error": "In our tests of r²SCAN on 200 measured infrared and Raman lines of 41 crystals, half of the frequencies were within 1.6% and nine in ten within 7%, soft ones worst, but no intensity was compared with a measurement."}, "notes": ["By symmetry, the optical modes are 9Ag + 7B1g + 7B2g + 10B3g, seen in Raman spectra alone; 11B1u + 9B2u + 9B3u, seen in infrared spectra alone; and 7Au, seen in neither.", "Only a few kinds of bond are examined in naming a mode's motion, so it may also stretch others.", "The lines are at their harmonic, transverse frequencies. Stability away from Γ wasn't calculated. Intensities are areas, averaged over directions and for a mole of the formula as it's written. A relative one has the largest as 100, and is null where symmetry forbids the line. Brackets give the direction of the field that is absorbed. Only the main shares of the kinetic energy are given.", "The remaining notes are on the crystal's structure and ground state.", "A real form can lie above another if it is made at high pressure or temperature. DFT can also misrank two forms, as r²SCAN puts rutile above anatase, and hcp Co above bcc.", "In our tests on compounds of Rh, Ir, Pd, Pt or Au with oxygen or a halogen, the gap in r²SCAN was typically 30 to 50% narrower than HSE06's, which may itself be too wide."], "caution": "The crystal's structure or ground state is in some doubt; see the notes after the results.", "structure": {"cell": {"a": 6.39, "b": 13.036, "c": 7.176}, "sites": [["Li", "8g", 0.25, 0.0212, 0.25], ["Pd", "4c", 0.25, 0.25, 0.25], ["P", "8h", 0, 0.1399, 0.5549], ["O", "4e", 0, 0.25, 0.6555], ["O", "8h", 0, 0.0585, 0.7019], ["O", "16j", 0.2003, 0.1352, 0.4352]], "relaxed_in": "r²SCAN", "starting_structure": "a measured one from the Crystallography Open Database"}, "values": {"infrared_active_lines": 29, "strongest_line_cm-1": 993, "its_intensity_km_per_mol": 1518, "total_intensity_km_per_mol": 7014, "highest_polar_longitudinal_frequency_cm-1": 1236, "lines": [{"frequency_cm-1": 78, "symmetry": "B3u (∥ a)", "relative_intensity": 0, "raman_active": false, "kinetic_energy": "Pd 60%, O 33%"}, {"frequency_cm-1": 108, "symmetry": "B2g", "relative_intensity": null, "raman_active": true, "kinetic_energy": "O 63%, P 35%", "motion": "shifts P₂O₇ groups"}, {"frequency_cm-1": 112, "symmetry": "Au", "relative_intensity": null, "raman_active": false, "kinetic_energy": "Pd 57%, O 32%"}, {"frequency_cm-1": 130, "symmetry": "B1g", "relative_intensity": null, "raman_active": true, "kinetic_energy": "O 68%, Li 23%", "motion": "bends P₂O₇ groups"}, {"frequency_cm-1": 136, "symmetry": "B1u (∥ c)", "relative_intensity": 0, "raman_active": false, "kinetic_energy": "Pd 92%"}, {"frequency_cm-1": 139, "symmetry": "B3g", "relative_intensity": null, "raman_active": true, "kinetic_energy": "O 59%, P 39%", "motion": "shifts P₂O₇ groups"}, {"frequency_cm-1": 146, "symmetry": "B1g", "relative_intensity": null, "raman_active": true, "kinetic_energy": "Li 43%, O 41%, P 16%"}, {"frequency_cm-1": 168, "symmetry": "B2u (∥ b)", "relative_intensity": 0, "raman_active": false, "kinetic_energy": "O 58%, Pd 21%, P 19%", "motion": "turns P₂O₇ groups"}, {"frequency_cm-1": 175, "symmetry": "B3u (∥ a)", "relative_intensity": 0, "raman_active": false, "kinetic_energy": "O 61%, Li 32%"}, {"frequency_cm-1": 184, "symmetry": "Ag", "relative_intensity": null, "raman_active": true, "kinetic_energy": "O 60%, P 35%", "motion": "shifts P₂O₇ groups"}, {"frequency_cm-1": 184, "symmetry": "Au", "relative_intensity": null, "raman_active": false, "kinetic_energy": "O 68%, P 19%"}, {"frequency_cm-1": 185, "symmetry": "B2g", "relative_intensity": null, "raman_active": true, "kinetic_energy": "O 95%", "motion": "turns P₂O₇ groups"}, {"frequency_cm-1": 209, "symmetry": "B3u (∥ a)", "relative_intensity": 0, "raman_active": false, "kinetic_energy": "Pd 58%, O 34%"}, {"frequency_cm-1": 215, "symmetry": "B1u (∥ c)", "relative_intensity": 2, "raman_active": false, "kinetic_energy": "Pd 36%, Li 30%, O 27%"}, {"frequency_cm-1": 262, "symmetry": "B3u (∥ a)", "relative_intensity": 0, "raman_active": false, "kinetic_energy": "Li 44%, O 41%"}, {"frequency_cm-1": 263, "symmetry": "B3g", "relative_intensity": null, "raman_active": true, "kinetic_energy": "O 66%, P 17%, Li 17%"}, {"frequency_cm-1": 268, "symmetry": "B1u (∥ c)", "relative_intensity": 0, "raman_active": false, "kinetic_energy": "Li 46%, O 45%"}, {"frequency_cm-1": 281, "symmetry": "Ag", "relative_intensity": null, "raman_active": true, "kinetic_energy": "O 92%", "motion": "bends P₂O₇ groups"}, {"frequency_cm-1": 284, "symmetry": "B3g", "relative_intensity": null, "raman_active": true, "kinetic_energy": "O 44%, Li 33%, P 23%"}, {"frequency_cm-1": 285, "symmetry": "B1g", "relative_intensity": null, "raman_active": true, "kinetic_energy": "Li 51%, O 48%"}, {"frequency_cm-1": 310, "symmetry": "B1u (∥ c)", "relative_intensity": 11, "raman_active": false, "kinetic_energy": "O 70%, Li 19%", "motion": "bends P₂O₇ groups"}, {"frequency_cm-1": 310, "symmetry": "B3u (∥ a)", "relative_intensity": 0, "raman_active": false, "kinetic_energy": "O 43%, Li 37%, Pd 19%"}, {"frequency_cm-1": 326, "symmetry": "B2u (∥ b)", "relative_intensity": 0, "raman_active": false, "kinetic_energy": "O 35%, P 33%, Pd 32%"}, {"frequency_cm-1": 332, "symmetry": "B2g", "relative_intensity": null, "raman_active": true, "kinetic_energy": "O 78%, Li 21%", "motion": "bends P₂O₇ groups"}, {"frequency_cm-1": 332, "symmetry": "Au", "relative_intensity": null, "raman_active": false, "kinetic_energy": "O 76%", "motion": "bends P₂O₇ groups"}, {"frequency_cm-1": 375, "symmetry": "B3g", "relative_intensity": null, "raman_active": true, "kinetic_energy": "Li 51%, O 48%"}, {"frequency_cm-1": 377, "symmetry": "Ag", "relative_intensity": null, "raman_active": true, "kinetic_energy": "Li 42%, O 34%, P 24%", "motion": "bends P₂O₇ groups"}, {"frequency_cm-1": 377, "symmetry": "B1g", "relative_intensity": null, "raman_active": true, "kinetic_energy": "O 66%, P 17%, Li 17%", "motion": "bends P₂O₇ groups"}, {"frequency_cm-1": 377, "symmetry": "B1u (∥ c)", "relative_intensity": 0, "raman_active": false, "kinetic_energy": "O 39%, P 25%, Li 22%", "motion": "bends P₂O₇ groups"}, {"frequency_cm-1": 384, "symmetry": "B2u (∥ b)", "relative_intensity": 0, "raman_active": false, "kinetic_energy": "O 86%", "motion": "bends P₂O₇ groups"}, {"frequency_cm-1": 388, "symmetry": "Au", "relative_intensity": null, "raman_active": false, "kinetic_energy": "Li 62%, O 23%"}, {"frequency_cm-1": 425, "symmetry": "B2g", "relative_intensity": null, "raman_active": true, "kinetic_energy": "Li 64%, O 36%"}, {"frequency_cm-1": 439, "symmetry": "Ag", "relative_intensity": null, "raman_active": true, "kinetic_energy": "O 78%, Li 17%", "motion": "bends P₂O₇ groups"}, {"frequency_cm-1": 440, "symmetry": "B2u (∥ b)", "relative_intensity": 47, "raman_active": false, "kinetic_energy": "Li 83%"}, {"frequency_cm-1": 457, "symmetry": "B1g", "relative_intensity": null, "raman_active": true, "kinetic_energy": "Li 57%, O 42%"}, {"frequency_cm-1": 467, "symmetry": "Au", "relative_intensity": null, "raman_active": false, "kinetic_energy": "O 62%, Li 25%", "motion": "bends P₂O₇ groups"}, {"frequency_cm-1": 468, "symmetry": "Ag", "relative_intensity": null, "raman_active": true, "kinetic_energy": "O 64%, Li 26%", "motion": "bends P₂O₇ groups"}, {"frequency_cm-1": 468, "symmetry": "B1u (∥ c)", "relative_intensity": 15, "raman_active": false, "kinetic_energy": "O 81%", "motion": "bends P₂O₇ groups"}, {"frequency_cm-1": 471, "symmetry": "B3u (∥ a)", "relative_intensity": 34, "raman_active": false, "kinetic_energy": "Li 63%, O 34%"}, {"frequency_cm-1": 484, "symmetry": "B3g", "relative_intensity": null, "raman_active": true, "kinetic_energy": "O 66%, P 32%", "motion": "bends P₂O₇ groups"}, {"frequency_cm-1": 488, "symmetry": "B2u (∥ b)", "relative_intensity": 29, "raman_active": false, "kinetic_energy": "O 60%, P 33%", "motion": "bends P₂O₇ groups"}, {"frequency_cm-1": 489, "symmetry": "B3g", "relative_intensity": null, "raman_active": true, "kinetic_energy": "Li 78%, O 20%"}, {"frequency_cm-1": 503, "symmetry": "B1u (∥ c)", "relative_intensity": 11, "raman_active": false, "kinetic_energy": "Li 66%, O 31%"}, {"frequency_cm-1": 516, "symmetry": "B3u (∥ a)", "relative_intensity": 0, "raman_active": false, "kinetic_energy": "O 82%", "motion": "bends P₂O₇ groups"}, {"frequency_cm-1": 530, "symmetry": "B2g", "relative_intensity": null, "raman_active": true, "kinetic_energy": "O 92%", "motion": "bends P₂O₇ groups"}, {"frequency_cm-1": 581, "symmetry": "B1g", "relative_intensity": null, "raman_active": true, "kinetic_energy": "O 74%, P 17%", "motion": "bends P₂O₇ groups"}, {"frequency_cm-1": 600, "symmetry": "B3g", "relative_intensity": null, "raman_active": true, "kinetic_energy": "O 66%, P 19%, Li 16%", "motion": "bends P₂O₇ groups"}, {"frequency_cm-1": 604, "symmetry": "B2g", "relative_intensity": null, "raman_active": true, "kinetic_energy": "O 77%, P 22%", "motion": "bends P₂O₇ groups"}, {"frequency_cm-1": 607, "symmetry": "B2u (∥ b)", "relative_intensity": 17, "raman_active": false, "kinetic_energy": "O 77%", "motion": "bends P₂O₇ groups"}, {"frequency_cm-1": 621, "symmetry": "B3u (∥ a)", "relative_intensity": 9, "raman_active": false, "kinetic_energy": "O 73%, P 18%", "motion": "bends P₂O₇ groups"}, {"frequency_cm-1": 628, "symmetry": "B1u (∥ c)", "relative_intensity": 3, "raman_active": false, "kinetic_energy": "O 78%", "motion": "bends P₂O₇ groups"}, {"frequency_cm-1": 634, "symmetry": "Au", "relative_intensity": null, "raman_active": false, "kinetic_energy": "O 79%", "motion": "bends P₂O₇ groups"}, {"frequency_cm-1": 641, "symmetry": "Ag", "relative_intensity": null, "raman_active": true, "kinetic_energy": "O 85%", "motion": "bends P₂O₇ groups"}, {"frequency_cm-1": 736, "symmetry": "B1u (∥ c)", "relative_intensity": 3, "raman_active": false, "kinetic_energy": "O 55%, P 44%", "motion": "stretches P–O symmetrically"}, {"frequency_cm-1": 757, "symmetry": "Ag", "relative_intensity": null, "raman_active": true, "kinetic_energy": "O 58%, P 42%", "motion": "stretches P–O symmetrically"}, {"frequency_cm-1": 902, "symmetry": "B2u (∥ b)", "relative_intensity": 14, "raman_active": false, "kinetic_energy": "O 79%, P 21%", "motion": "stretches P–O"}, {"frequency_cm-1": 907, "symmetry": "B3g", "relative_intensity": null, "raman_active": true, "kinetic_energy": "O 78%, P 22%", "motion": "stretches P–O"}, {"frequency_cm-1": 977, "symmetry": "B3g", "relative_intensity": null, "raman_active": true, "kinetic_energy": "O 95%", "motion": "stretches P–O"}, {"frequency_cm-1": 981, "symmetry": "B2u (∥ b)", "relative_intensity": 9, "raman_active": false, "kinetic_energy": "O 96%", "motion": "stretches P–O"}, {"frequency_cm-1": 992, "symmetry": "B1u (∥ c)", "relative_intensity": 50, "raman_active": false, "kinetic_energy": "O 74%, P 26%", "motion": "stretches P–O"}, {"frequency_cm-1": 993, "symmetry": "B3u (∥ a)", "relative_intensity": 100, "raman_active": false, "kinetic_energy": "O 60%, P 40%", "motion": "stretches P–O antisymmetrically"}, {"frequency_cm-1": 1002, "symmetry": "B1g", "relative_intensity": null, "raman_active": true, "kinetic_energy": "O 60%, P 40%", "motion": "stretches P–O antisymmetrically"}, {"frequency_cm-1": 1002, "symmetry": "Au", "relative_intensity": null, "raman_active": false, "kinetic_energy": "O 59%, P 40%", "motion": "stretches P–O antisymmetrically"}, {"frequency_cm-1": 1026, "symmetry": "Ag", "relative_intensity": null, "raman_active": true, "kinetic_energy": "O 73%, P 27%", "motion": "stretches P–O"}, {"frequency_cm-1": 1083, "symmetry": "B2g", "relative_intensity": null, "raman_active": true, "kinetic_energy": "O 58%, P 41%", "motion": "stretches P–O antisymmetrically"}, {"frequency_cm-1": 1169, "symmetry": "B3g", "relative_intensity": null, "raman_active": true, "kinetic_energy": "O 59%, P 41%", "motion": "stretches P–O antisymmetrically"}, {"frequency_cm-1": 1180, "symmetry": "B1u (∥ c)", "relative_intensity": 55, "raman_active": false, "kinetic_energy": "O 58%, P 41%", "motion": "stretches P–O antisymmetrically"}, {"frequency_cm-1": 1191, "symmetry": "B2u (∥ b)", "relative_intensity": 50, "raman_active": false, "kinetic_energy": "O 58%, P 42%", "motion": "stretches P–O antisymmetrically"}, {"frequency_cm-1": 1197, "symmetry": "Ag", "relative_intensity": null, "raman_active": true, "kinetic_energy": "O 56%, P 43%", "motion": "stretches P–O antisymmetrically"}]}, "ground_state": {"method": "r²SCAN", "program": "dft", "energy_above_hull_meV_per_atom": 7, "magnetic_order": "none"}, "notes_on_the_results": {"notes": ["The Born charges, as means over directions and each element's atoms, are 1.14 for Li, 1.43 for Pd, 3.43 for P and −1.51 for O. A line's dipole needn't follow from the mean Born charges, since their principal values run from 0.66 to 1.51 for Li, from 0.43 to 2.15 for Pd and from −2.47 to −0.77 for O.", "The remaining notes are on the crystal's structure and ground state.", "The crystal's relaxation moved far from the starting structure.", "Its volume ends 9% larger and its cell's c ends 23% longer than in the measured structure from which it began, which is beyond the usual error.", "The crystal lies 7 meV per atom above another structure of this formula, one built by analogy with a form of Na₂PdP₂O₇, in space group Imma too but with its atoms arranged differently."]}, "run_times": {"this_property": ["r²SCAN DFPT Γ-point phonons, permittivity and Born charges with their ground state (24 atoms, 75 k-points, further k-points of its own for the field's response): 86 s on 16 vCPUs (AMD EPYC)."]}}